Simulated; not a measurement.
{"formula": "Sr2Pd3O8", "space_group": "R-3m", "property": "electric field gradients and quadrupole couplings", "method": {"name": "r²SCAN", "program": "dft", "known_error": "In our tests on 74 crystals, 83 quadrupole couplings of various elements lay typically 10% from the measured ones, and within 25% four times in five, though small ones can be far off."}, "notes": ["The gradients are for atoms at rest. Vzz is the tensor's principal value of largest size. A coupling is the size of eQVzz/h, for the isotope's tabulated quadrupole moment Q (Stone, IAEA, INDC(NDS)-0833, 2021). A site's number counts its element's sites in the structure's order."], "caution": "The crystal's structure or ground state is in some doubt; see the notes after the results.", "structure": {"cell": {"a": 6.221, "c": 16.266}, "sites": [["Sr", "6c", 0, 0, 0.3543], ["Pd", "9d", 0.5, 0, 0.5], ["O", "6c", 0, 0, 0.1065], ["O", "18h", 0.1481, 0.8519, 0.2323]], "relaxed_in": "r²SCAN", "starting_structure": "a calculated one, made by putting other elements into a structure from the Materials Project or the Crystallography Open Database and relaxing it with the learned potential PET-OMat"}, "values": {"sites": {"Sr": {"Vzz_1e21_V_per_m2": -12.0, "asymmetry": 0.0, "isotope": "87Sr", "quadrupole_coupling_size_MHz": 88.8, "highest_NQR_line_MHz": 14.8}, "Pd": {"Vzz_1e21_V_per_m2": null}, "O1": {"Vzz_1e21_V_per_m2": -6.47, "asymmetry": 0.0, "Vzz_axis": "along c", "isotope": "17O", "quadrupole_coupling_size_MHz": 4.01, "highest_NQR_line_MHz": 1.2}, "O2": {"Vzz_1e21_V_per_m2": -14.8, "asymmetry": 0.44, "Vzz_axis": "at 88° to its shortest bond (to Pd)", "isotope": "17O", "quadrupole_coupling_size_MHz": 9.19, "highest_NQR_line_MHz": 2.66}}}, "ground_state": {"method": "r²SCAN", "program": "dft", "energy_above_hull_meV_per_atom": 20, "magnetic_order": "none"}, "notes_on_the_results": {"notes": ["In 10²¹ V/m², Vzz comes out as +12.3 (asymmetry 0.09) at Pd. That isn't given as a value, since it's what is left of large parts that cancel, on which our codes have disagreed.", "By Löwdin's projections, O1's p orbital along the axis of Vzz holds 1.69 electrons, and the two across it 1.55 each on average; O2's p orbital along the axis of Vzz holds 1.86 electrons, and the two across it 1.52 each on average. These counts move charge from anions to cations, so they compare only between sites with like neighbours, and to about 0.03 electron. In our tests such counts followed large changes of a gradient, but not always those of about 10%.", "The remaining notes are on the crystal's structure and ground state.", "The crystal lies 20 meV per atom above another structure of this formula, one from Alexandria in space group C2/m.", "In our tests on compounds of Rh, Ir, Pd, Pt or Au with oxygen or a halogen, so narrow a gap in r²SCAN was typically 45 to 65% narrower than HSE06's, which may itself be too wide."]}, "run_times": {"this_property": ["r²SCAN single point with electric field gradients (13 atoms, 6×6×6 k-mesh): 11 s on 4 vCPUs (AMD EPYC).", "r²SCAN single point (13 atoms, 6×6×6 k-mesh): 16 s on 4 vCPUs (AMD EPYC).", "Together these used 1.8 vCPU-minutes."]}}